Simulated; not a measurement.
{"formula": "SrCoAuP", "space_group": "P4/nmm", "property": "relaxed structure and formation energy", "method": {"name": "r²SCAN", "program": "dft", "known_error": "On magnetic metals in our tests, it missed measured formation enthalpies by 0.08 eV per atom and volumes by 2% on average. Its competing phases and elements may have used any of our builds. Put on one zero, their energies agreed within 0.13 meV per atom in nine of ten, but about one magnetic run in fifty ended in another state."}, "notes": ["A learned potential took the relaxation's first steps, and DFT finished it. No distortion of lower symmetry was looked for, except any that an order of spins or orbitals brings, so the crystal may be unstable against one.", "The values with spin–orbit coupling rest on a further run, with no atom moved and the spins started along c. All the others leave it out.", "The hull is built from a list of measured and predicted phases of these elements, in the same method. Most of those were relaxed by a learned potential and then loosely by DFT, which in a few left the potential's cell as it was.", "In our tests the cohesive energies of 22 transition metals missed by 0.4 eV per atom on average, and a compound carries its elements' errors in proportion.", "The states at the Fermi level are averaged over about 0.1 eV.", "Our list of phases has no other structure of this formula, so none was compared.", "r²SCAN puts the magnetic metals Cr, Fe and Co too low in energy beside many of their compounds, so one that has been made can seem unstable, most of all where that element is among its competing phases. In our tests, the formation energies of CoSb, Co₂P, Zr₂Co, HfCo₂, FeGe, FeSi and Cr₃Si lay about 0.1 to 0.2 eV per atom above measured ones, but those of Pt's alloys with Cr or Fe (CrPt₃, FePt, FePt₃ and Fe₃Pt) lay about as far below.", "r²SCAN can give a metal moments that are too large, or that the real one lacks, and can choose the wrong order."], "caution": "Some of these results are doubtful; see the notes after them.", "values": {"formation_energy_eV_per_atom": -0.765, "energy_above_hull_meV_per_atom": 61, "cohesive_energy_eV_per_atom": 4.1, "band_gap_eV": 0.0, "states_at_fermi_level_per_eV_per_atom": 0.52, "unenhanced_sommerfeld_coefficient_mJ_per_K2_per_mol_of_atoms": 1.23, "density_g_per_cm3": 7.86, "volume_Å3_per_atom": 19.78, "magnetic_order": "antiferromagnetic", "kind_of_order_is_decided_in_this_method": false, "net_moment_μB_per_formula_unit": 0.0, "formation_energy_with_spin_orbit_eV_per_atom": -0.766, "band_gap_with_spin_orbit_eV": 0.0, "states_at_fermi_level_with_spin_orbit_per_eV_per_atom": 0.52, "dimensions_of_bonding": 3, "is_polar": false, "nearest_neighbours_Å": {"Co–P": 2.22, "Au–Au": 2.72, "Sr–P": 3.15}, "neighbours": {"Sr": "4 P at 3.15 Å and 4 Au at 3.27 Å [1 more P at 3.80 Å]", "Co": "4 P at 2.22 Å and 4 Co at 2.72 Å [CoP₄ tetrahedron, angles 104 to 120°]", "Au": "4 Au at 2.72 Å and 4 Sr at 3.27 Å", "P": "4 Co at 2.22 Å and 4 Sr at 3.15 Å [PCo₄Sr₄ square antiprism]"}, "shortest_distances_of_other_pairs_Å": {"Sr–Co": 3.32, "Sr–Sr": 3.85}, "lowest_mixture_of_other_formulas": [{"formula": "SrCo2P2", "space_group": "I4/mmm", "share_of_atoms": 0.625, "formation_energy_eV_per_atom": -0.845, "structure_is_from": "the Materials Project"}, {"formula": "SrAu2", "space_group": "Imma", "share_of_atoms": 0.375, "formation_energy_eV_per_atom": -0.793, "structure_is_from": "the Materials Project"}], "energy_above_that_mixture_meV_per_atom": 61}, "structure": {"origin_choice": 2, "cell": {"a": 3.847, "c": 10.695}, "sites": [["Sr", "2c", 0.25, 0.25, 0.2525], ["Co", "2a", 0.75, 0.25, 0], ["Au", "2b", 0.75, 0.25, 0.5], ["P", "2c", 0.25, 0.25, 0.8969]], "relaxed_in": "r²SCAN", "before_relaxation": {"source": "a calculated one from the Alexandria database", "space_group": "P4/nmm", "origin_choice": 2, "cell": {"a": 3.863, "c": 10.822}, "sites": [["Sr", "2c", 0.25, 0.25, 0.2513], ["Co", "2a", 0.75, 0.25, 0], ["Au", "2b", 0.75, 0.25, 0.5], ["P", "2c", 0.25, 0.25, 0.8946]]}}, "notes_on_the_results": {"notes": ["Through its 4 P, Sr shares edges with 4 Sr and 4 Co, and corners with 4 Sr (Sr–P–Sr 119°) and 8 Co. Through its 4 P, Co shares edges with 4 Sr and 4 Co, and corners with 8 Sr and 4 Co (Co–P–Co 120°). That count leaves out Au.", "The formation energy is relative to fcc Sr (ferromagnetic in r²SCAN, unlike the real metal; the moments lower that metal by about 8 meV per Sr atom), ferromagnetic fcc Co (lower in r²SCAN than its usual form), fcc Au and black P (measured enthalpies usually start from red P or else from white P, which lies higher).", "The magnetic order is undecided, since the lowest states are too close to rank with confidence."]}, "run_times": {"relaxation_and_ground_state": ["The learned potential PET-OMat, first guess at the structure, which DFT may not use (8 atoms): 8 s on 4 vCPUs (AMD EPYC).", "r²SCAN single point, 7 runs: from 10 s (8 atoms, 72 k-points, spin-polarised) to 30 s (16 atoms, 144 k-points, spin-polarised, light settings) on 4 vCPUs (AMD EPYC), summing to 2.1 min.", "r²SCAN single point, 11 runs (spin-polarised): from 11 s (8 atoms, 784 k-points) to 49 s (32 atoms, 72 k-points, light settings) on 16 vCPUs (AMD EPYC), summing to 4.9 min.", "r²SCAN relaxation, 4 runs (spin-polarised): from 12 s (8 atoms, 256 k-points, 5 steps) to 39 s (16 atoms, 120 k-points, 5 steps) on 16 vCPUs (AMD EPYC), summing to 1.9 min.", "r²SCAN single point, 2 runs (spin-polarised, light settings): 51 s (16 atoms, 144 k-points) and 2.1 min (8 atoms, 294 k-points) on 4 vCPUs (AMD EPYC).", "r²SCAN single point with band energies (16 atoms, 392 k-points, bands at 96 k-points, spin-polarised): 46 s on 16 vCPUs (AMD EPYC).", "r²SCAN single point with density of states (16 atoms, 98 k-points, 784-point k-mesh for the density of states, spin-polarised): 26 s on 16 vCPUs (AMD EPYC).", "r²SCAN+SOC single point with density of states (16 atoms, 98 k-points, 784-point k-mesh for the density of states): 1.7 min on 16 vCPUs (AMD EPYC).", "Together these used 2.9 vCPU-hours."]}}